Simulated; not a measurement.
{"series": "on hydroxylated α-Al₂O₃(0001), with 15.3 bridging OH per nm²: HfL₄ binds at O–H and loses L as HL", "what_changes": "the ligand L", "about": "These values are gathered from the members' own records, and the series may have further members that aren't given here. A pair of members is compared in the methods that have both. The methods disagree on it if two put it in opposite orders, each by more than any stated margin, and it's otherwise too close to tell if one is within that margin. Signs are counted likewise. A percentage is null where the mean size is within the margin. Agreement between methods doesn't show that they're right.", "quantities": [{"quantity": "the barrier from the lowest earlier minimum on the surface to the saddle, in eV"}, {"quantity": "the largest rise on the whole way from the reactants to the products, any desorption included, in eV"}, {"quantity": "the saddle's energy from the gas, in eV"}, {"quantity": "the adsorption energy, in eV", "methods_and_checks": ["Plane-wave PAW DFT on slabs in the DFT code, with no zero-point terms. A learned potential proposed the structures, r²SCAN+rVV10 converged them, and any other method is a single point on those. This sort of step missed our check against measurements. Against 4 measured apparent activation energies, of silanes with silica's OH and of water with Al–CH₃, with zero-point terms added, r²SCAN+rVV10 was off by 0.27 eV on average (31% of their mean size), and too low in 2. On the same structures the error was 0.26 eV (30%) in HSE06-D3(BJ), 0.28 eV (33%) in rev-vdW-DF2, 0.48 eV (56%) in RPBE. Of 5 differences over 0.3 eV between those cases, r²SCAN+rVV10 had the right sign in 3, and was off by 0.45 eV (55%) on average. One reference was measured in supercritical CO₂, and one is our slope through two measured rates. No barrier of a metal precursor, or on a nitride, was checked. As a rough test of energies, one molecule's ligand exchanges in r²SCAN+rVV10 released this share of a whole cycle's measured heat, which includes the film's condensation: 72% for Al₂O₃. RPBE has no dispersion term, so can put a state that dispersion binds, as it does a large adsorbed molecule, far too high. The methods' agreement is therefore also counted without it."], "members": [{"member": "Br", "note": "Its own record lists a doubt.", "r²SCAN+rVV10": -2.73, "HSE06-D3(BJ)": -3.15, "rev-vdW-DF2": -2.41, "RPBE": -0.55, "ωB97M-V": -2.96}, {"member": "Cl", "note": "Its own record lists a doubt.", "r²SCAN+rVV10": -2.66, "HSE06-D3(BJ)": -2.94, "rev-vdW-DF2": -2.35, "RPBE": -0.6, "ωB97M-V": -2.85}, {"member": "I", "note": "Its own record lists a doubt.", "r²SCAN+rVV10": -2.79, "HSE06-D3(BJ)": -3.44, "rev-vdW-DF2": -2.5, "RPBE": -0.49, "ωB97M-V": -3.13}, {"member": "NEtMe", "note": "Its own record lists a doubt.", "r²SCAN+rVV10": -1.3, "HSE06-D3(BJ)": -1.45, "rev-vdW-DF2": -1.06, "RPBE": 1.63, "ωB97M-V": -1.35}, {"member": "NEt₂", "note": "Its own record lists a doubt.", "r²SCAN+rVV10": -1.21, "HSE06-D3(BJ)": -1.36, "rev-vdW-DF2": -1.01, "RPBE": 0.69, "ωB97M-V": -1.32}, {"member": "OMe (monomer)", "r²SCAN+rVV10": -2.06, "HSE06-D3(BJ)": -2.01, "rev-vdW-DF2": -1.71, "RPBE": 0.29, "ωB97M-V": -1.98}, {"member": "OtBu", "note": "Its own record lists a doubt.", "r²SCAN+rVV10": -1.79, "HSE06-D3(BJ)": -1.92, "rev-vdW-DF2": -1.45, "RPBE": 2.0, "ωB97M-V": -2.02}], "agreement": {"margin": 0.03, "all methods but RPBE": {"on_each_member's_sign": {"agree": 7, "disagree": 0}, "on_each_pair's_order": {"agree": 19, "disagree": 1, "too_close_to_tell": 1}}, "all methods": {"on_each_member's_sign": {"agree": 3, "disagree": 4}, "on_each_pair's_order": {"agree": 14, "disagree": 7}}, "HSE06-D3(BJ) against r²SCAN+rVV10": {"on_each_member's_sign": {"agree": 7, "disagree": 0}, "on_each_pair's_order": {"agree": 21, "disagree": 0}, "mean_difference": -0.247, "mean_absolute_difference_as_percent_of_the_mean_size": 12.6, "mean_absolute_difference_in_changes_between_members_as_percent_of_their_mean_size": 33.2}, "rev-vdW-DF2 against r²SCAN+rVV10": {"on_each_member's_sign": {"agree": 7, "disagree": 0}, "on_each_pair's_order": {"agree": 21, "disagree": 0}, "mean_difference": 0.293, "mean_absolute_difference_as_percent_of_the_mean_size": 14.1, "mean_absolute_difference_in_changes_between_members_as_percent_of_their_mean_size": 8.0}, "ωB97M-V against r²SCAN+rVV10": {"on_each_member's_sign": {"agree": 7, "disagree": 0}, "on_each_pair's_order": {"agree": 19, "disagree": 1, "too_close_to_tell": 1}, "mean_difference": -0.153, "mean_absolute_difference_as_percent_of_the_mean_size": 8.5, "mean_absolute_difference_in_changes_between_members_as_percent_of_their_mean_size": 20.5}, "RPBE against r²SCAN+rVV10": {"on_each_member's_sign": {"agree": 3, "disagree": 4}, "on_each_pair's_order": {"agree": 15, "disagree": 6}, "mean_difference": 2.5, "mean_absolute_difference_as_percent_of_the_mean_size": 120.4, "mean_absolute_difference_in_changes_between_members_as_percent_of_their_mean_size": 89.5}}}, {"quantity": "the reaction energy, in eV", "methods_and_checks": ["Plane-wave PAW DFT on slabs in the DFT code, with no zero-point terms. A learned potential proposed the structures, r²SCAN+rVV10 converged them, and any other method is a single point on those. This sort of step missed our check against measurements. Against 4 measured apparent activation energies, of silanes with silica's OH and of water with Al–CH₃, with zero-point terms added, r²SCAN+rVV10 was off by 0.27 eV on average (31% of their mean size), and too low in 2. On the same structures the error was 0.26 eV (30%) in HSE06-D3(BJ), 0.28 eV (33%) in rev-vdW-DF2, 0.48 eV (56%) in RPBE. Of 5 differences over 0.3 eV between those cases, r²SCAN+rVV10 had the right sign in 3, and was off by 0.45 eV (55%) on average. One reference was measured in supercritical CO₂, and one is our slope through two measured rates. No barrier of a metal precursor, or on a nitride, was checked. As a rough test of energies, one molecule's ligand exchanges in r²SCAN+rVV10 released this share of a whole cycle's measured heat, which includes the film's condensation: 72% for Al₂O₃. RPBE has no dispersion term, so can put a state that dispersion binds, as it does a large adsorbed molecule, far too high. The methods' agreement is therefore also counted without it."], "members": [{"member": "Br", "note": "Its own record lists a doubt.", "r²SCAN+rVV10": -1.93, "HSE06-D3(BJ)": -2.26, "rev-vdW-DF2": -1.72, "RPBE": -0.57, "ωB97M-V": -2.15}, {"member": "Cl", "note": "Its own record lists a doubt.", "r²SCAN+rVV10": -1.88, "HSE06-D3(BJ)": -2.15, "rev-vdW-DF2": -1.69, "RPBE": -0.61, "ωB97M-V": -2.07}, {"member": "I", "note": "Its own record lists a doubt.", "r²SCAN+rVV10": -2.14, "HSE06-D3(BJ)": -2.57, "rev-vdW-DF2": -1.92, "RPBE": -0.63, "ωB97M-V": -2.45}, {"member": "NEtMe", "note": "Its own record lists a doubt.", "r²SCAN+rVV10": -2.31, "HSE06-D3(BJ)": -2.52, "rev-vdW-DF2": -2.03, "RPBE": -0.2, "ωB97M-V": -2.54}, {"member": "NEt₂", "note": "Its own record lists a doubt.", "r²SCAN+rVV10": -1.99, "HSE06-D3(BJ)": -2.23, "rev-vdW-DF2": -1.7, "RPBE": 0.24, "ωB97M-V": -2.2}, {"member": "OMe (monomer)", "r²SCAN+rVV10": -1.65, "HSE06-D3(BJ)": -1.76, "rev-vdW-DF2": -1.41, "RPBE": -0.16, "ωB97M-V": -1.7}, {"member": "OtBu", "note": "Its own record lists a doubt.", "r²SCAN+rVV10": -1.93, "HSE06-D3(BJ)": -2.13, "rev-vdW-DF2": -1.62, "RPBE": 0.52, "ωB97M-V": -2.13}], "agreement": {"margin": 0.03, "all methods but RPBE": {"on_each_member's_sign": {"agree": 7, "disagree": 0}, "on_each_pair's_order": {"agree": 15, "disagree": 2, "too_close_to_tell": 4}}, "all methods": {"on_each_member's_sign": {"agree": 5, "disagree": 2}, "on_each_pair's_order": {"agree": 10, "disagree": 9, "too_close_to_tell": 2}}, "HSE06-D3(BJ) against r²SCAN+rVV10": {"on_each_member's_sign": {"agree": 7, "disagree": 0}, "on_each_pair's_order": {"agree": 17, "disagree": 1, "too_close_to_tell": 3}, "mean_difference": -0.256, "mean_absolute_difference_as_percent_of_the_mean_size": 12.9, "mean_absolute_difference_in_changes_between_members_as_percent_of_their_mean_size": 50.0}, "rev-vdW-DF2 against r²SCAN+rVV10": {"on_each_member's_sign": {"agree": 7, "disagree": 0}, "on_each_pair's_order": {"agree": 16, "disagree": 1, "too_close_to_tell": 4}, "mean_difference": 0.249, "mean_absolute_difference_as_percent_of_the_mean_size": 12.6, "mean_absolute_difference_in_changes_between_members_as_percent_of_their_mean_size": 22.7}, "ωB97M-V against r²SCAN+rVV10": {"on_each_member's_sign": {"agree": 7, "disagree": 0}, "on_each_pair's_order": {"agree": 20, "disagree": 0, "too_close_to_tell": 1}, "mean_difference": -0.201, "mean_absolute_difference_as_percent_of_the_mean_size": 10.2, "mean_absolute_difference_in_changes_between_members_as_percent_of_their_mean_size": 34.4}, "RPBE against r²SCAN+rVV10": {"on_each_member's_sign": {"agree": 5, "disagree": 2}, "on_each_pair's_order": {"agree": 10, "disagree": 9, "too_close_to_tell": 2}, "mean_difference": 1.77, "mean_absolute_difference_as_percent_of_the_mean_size": 89.8, "mean_absolute_difference_in_changes_between_members_as_percent_of_their_mean_size": 230.5}}}]}